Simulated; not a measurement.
{"reaction": "[Hf(OH)₆]²⁻ + C₉H₇NO ⇌ [Hf(C₉H₆NO)(OH)₅]²⁻ + H₂O", "what": "Exchange of hydroxide, oxide or water for C₉H₇NO, to give Hf(IV) with 1 × 8-hydroxyquinolinate, at a net charge of −2", "ligand": {"name": "8-hydroxyquinolinate", "as_a_neutral_molecule": "C₉H₇NO", "SMILES_without_its_movable_protons,_and_with_its_donors_numbered": "[O-:1]c1cccc2ccc[n:2]c12"}, "about": "An equilibrium in water at 25 °C and infinite dilution, of the sort that decides what wet etches, cleans and polishes dissolve and keep in solution. A complex here has one central atom, and is given in its lowest form found, with whatever number of bound waters that has. Ions and ligands are crossed to fill series, so many of these species would really precipitate, polymerise or react further, or form too slowly to be seen, and none of that is considered.", "series": ["Exchange of hydroxide, oxide or water for C₉H₇NO, to give M(IV) with 1 × 8-hydroxyquinolinate, at a net charge of −2", "Exchange of hydroxide, oxide or water for L, with a charge of 0, to give Hf(IV) with 1 × L, at a net charge of −2", "Exchange of hydroxide, oxide or water for C₉H₇NO, to give Hf(IV) with n × 8-hydroxyquinolinate, at a net charge of −2", "Exchange of hydroxide, oxide or water for C₉H₇NO, to give Hf(IV) with 1 × 8-hydroxyquinolinate, at a net charge of q"], "method": {"solvent": "There are two models of the water, both inside a continuum. The fuller one gives each solute 12 explicit outer waters, beyond any that are bound to its centre. The other has no outer waters. The continuum has no hydrogen bonds, and hydrates small or highly charged ions too weakly, so without outer waters a reaction that neutralises charge is often too favourable by many powers of ten.", "structures": "The learned potential OrbMol-v2, with a cheap continuum and corrections from DFT, searched the number of bound waters, the donors, the protons' places, the shape and the conformation. The lowest forms were then relaxed in B3LYP-D4 by PySCF, in C-PCM water with SMD's radii, with def2-SVP on H to F, def2-TZVP on heavier atoms (less the main groups' f functions), and diffuse functions on N, chalcogens and halogens. They were ranked by their free energy in ωB97M-V, the main method, less 8 kJ/mol for each bound water, which is our estimate of its gain from outer waters. The lowest was given outer waters, as were any close second and any likely form with one or two more bound waters, which may last only among outer ones. The lowest of those was then taken, by that method and the potential's vibrations, or by DFT's own where those were in doubt. It's used in every method. The model with no outer waters uses the form from which that cluster was begun, which needn't be its own lowest. Except under its clusters, a species is described below as it is with no outer waters.", "outer_waters": "The learned potential searched about 250 arrangements of the outer waters on that form, and B3LYP-D4 relaxed the whole of the likeliest cluster in which the solute keeps its protons and ligands. Its vibrations are from one-sided differences of DFT's forces, less the potential's estimate of their anharmonic error. A solute X has the chemical potential of X(H₂O)₁₂, less that of (H₂O)₁₂ at a twelfth of the liquid's concentration. One minimum so stands for the liquid's many arrangements. Bound waters may come off as it relaxes, which leaves more than 12 outer ones, and those further ones are subtracted at water's own chemical potential. The solute's conformation isn't searched again among the waters, so it may keep an inner hydrogen bond that they would really open. A free ligand, or an ion with only water's ligands, usually has the mean of two or three independent searches. Any CCSD(T) value with outer waters is ωB97M-V's, plus what CCSD(T) changes in the reaction without them, in which each proton is for this counted as H₃O⁺ less H₂O. There is none if a species has another form among the waters.", "free_energies": "All methods share the terms for nuclear motion: a rigid rotor with B3LYP-D4's unscaled harmonic vibrations, from differences of its forces, with Grimme's free-rotor entropy for modes under about 100 cm⁻¹. Small imaginary wavenumbers, which waters' nearly free turns often give, count as real. The terms include the spin's multiplicity and the symmetry number, which for a complex and its clusters is that of its donors on the nearest ideal polyhedron, halved if it's chiral and its ligand isn't. A linear complex has the whole molecule's, if that is larger. Other forms, conformers and orbital degeneracy aren't counted. Solutes are at 1 mol/L, and water is the pure liquid.", "stand_ins": "So it searched again, with a closed-shell element standing in for the centre, for the forms and outer waters of [Hf(OH)₆]²⁻, and for the forms and outer waters of [Hf(C₉H₆NO)(OH)₅]²⁻. DFT relaxed both results with the real element, and the second was taken if it was clearly lower or a new form.", "energies": "Final energies are single points by PySCF, in the def2-TZVPD basis with density fitting, in SMD's continuum of water at 25 °C, with SMD18's radii for Br and I and at least 2 Å for each metal. Elements past Kr have def2's scalar-relativistic core potentials, and there is no other relativity, no spin–orbit coupling and no counterpoise correction. The second continuum is C-PCM, with 1.2 times the van der Waals radii (1.32 Å for H, and at least 2.4 Å for metals) and no surface tensions. The values in a vacuum are on the same structures. There most ions with two or more negative charges don't bind their last electrons, which only the basis holds in.", "water": "With outer waters, a water molecule's chemical potential is the step from (H₂O)₁₂ to (H₂O)₁₃, by the means of about 16 searches of each. Without them, it's that of one molecule in the continuum, at 55.34 mol/L.", "properties": "Charges, spins and Wiberg's bond orders are of ωB97M-V's orbitals in SMD, in intrinsic atomic orbitals that are built on the free atoms' Hartree–Fock orbitals. The frontier levels are that calculation's too, where the lowest empty one is often a diffuse state, and the dipole is about the centre of mass.", "tests": "Of 464 species that were searched again with twice the starts, 13 came out over 14 kJ/mol lower with outer waters, which is 2.5 powers of ten in a constant, and 13 as much higher. The largest fall was 25 kJ/mol. Of 925 searches of outer waters on ions that had several, 1 ended over 25 kJ/mol above their middle one, or the lower of two. Such a stray is left out, but wouldn't be noticed in a complex with a ligand, which nearly always has only one. In 189 reactions with no outer waters, ωB97M-V/def2-QZVPPD was 2.9 kJ/mol from the main method on average (4.2% of their free energies' mean size). In 189 reactions with no outer waters, ωB97M-V by Psi4 was 0.9 kJ/mol from the main method on average (1.3% of their free energies' mean size).", "runs": "The runs below include those on rival forms, whose warnings needn't apply to the forms that are used."}, "doubts": ["Some of these results are doubtful; see the notes after them."], "results": [{"model": "with 12 outer waters", "equation": "[Hf(OH)₆]²⁻ + C₉H₇NO ⇌ [Hf(C₉H₆NO)(OH)₅]²⁻ + H₂O", "known_error": "We found too few measured constants of this sort to check it. As a rough guide, this is the check of our binding constants. Against 553 binding constants that were measured, or follow from measured constants, ωB97M-V's values with 12 outer waters were 2.5 powers of ten off on average (50% of their mean size), with a mean error of +1.8.", "scatter": "Independent searches of one solute's outer waters scatter by about 6 kJ/mol, which here is a standard deviation of about 1.3 in the value.", "log₁₀ K of exchange": {"ωB97M-V": 8.2, "PBE0-D3(BJ)": 6.6, "r²SCAN-D4": 8.2}, "agreement": "The 3 methods agree in sign, and span 1.6, or 20% of ωB97M-V's value. They share the structures and the model of the water, whose errors aren't in that spread."}, {"model": "with no outer waters", "equation": "[Hf(OH)₆]²⁻ + C₉H₇NO ⇌ [Hf(C₉H₆NO)(OH)₅]²⁻ + H₂O", "known_error": "We found too few measured constants of this sort to check it. As a rough guide, this is the check of our binding constants. Against 553 binding constants that were measured, or follow from measured constants, ωB97M-V's values with no outer waters were 9.3 powers of ten off on average (185% of their mean size), with a mean error of +9.3.", "log₁₀ K of exchange": {"ωB97M-V": 1.7, "PBE0-D3(BJ)": 1.5, "r²SCAN-D4": 2.7, "LC-ωPBE-D3(BJ)": 1.2}, "agreement": "The 4 methods agree in sign, and span 1.5, or 88% of ωB97M-V's value. They share the structures and the model of the water, whose errors aren't in that spread.", "in_another_continuum": {"ωB97M-V in C-PCM": 2.5}}], "free_energy's_parts_kJ_per_mol": {"ωB97M-V energy in a vacuum": -97.3, "ωB97M-V SMD solvation": 59.4, "B3LYP-D4 nuclear motion, with spin and symmetry": 28.3, "total with no outer waters": -9.6, "ωB97M-V change to the model with outer waters": -37.3, "total with 12 outer waters": -47.0}, "species": [{"species": "[Hf(OH)₆]²⁻", "spin": "singlet", "coordination_number": 6, "shape": "octahedral", "bonds_to_the_centre": [{"donor": "OH", "B3LYP-D4_lengths_Å": [2.108, 2.112, 2.114, 2.118, 2.126, 2.126], "ωB97M-V_bond_orders": [0.65, 0.64, 0.63, 0.62, 0.61, 0.61]}], "ωB97M-V_charges_e": {"Hf": 1.63, "OH, on average": -0.6}, "most_positive_proton": {"on": "O", "ωB97M-V_charge_e": 0.374, "B3LYP-D4_bond_length_Å": 0.967}, "ωB97M-V_levels_eV": {"highest filled": -9.742, "lowest empty": 0.902}, "ωB97M-V_dipole_D": 4.45, "ωB97M-V_SMD_solvation_energy_kJ_per_mol": -929.7, "B3LYP-D4_zero_point_energy_kJ_per_mol": 187.4, "B3LYP-D4_symmetric_stretch_of_the_bonds_to_the_centre_cm⁻¹": 537, "symmetry_number": 24, "searched": {"relaxations by the learned potential": 528, "constitutions ranked by DFT": 17, "forms that DFT began to relax": 11}, "its_clusters_with_outer_waters": [{"hydrogen_bonds_given_to_the_outer_waters": 6, "hydrogen_bonds_taken_from_them": 11, "ωB97M-V_charge_on_them_e": -0.8, "B3LYP-D4_bonds_to_the_centre_Å": {"OH": [2.093, 2.116, 2.118, 2.132, 2.136, 2.139]}, "ωB97M-V_chemical_potential_less_that_with_no_outer_waters_kJ_per_mol": -43.4}, {"hydrogen_bonds_given_to_the_outer_waters": 4, "hydrogen_bonds_taken_from_them": 11, "ωB97M-V_charge_on_them_e": -0.84, "B3LYP-D4_bonds_to_the_centre_Å": {"OH": [2.063, 2.105, 2.118, 2.138, 2.14, 2.162]}, "ωB97M-V_chemical_potential_less_that_with_no_outer_waters_kJ_per_mol": -56.5}, {"hydrogen_bonds_given_to_the_outer_waters": 4, "hydrogen_bonds_taken_from_them": 11, "ωB97M-V_charge_on_them_e": -0.83, "B3LYP-D4_bonds_to_the_centre_Å": {"OH": [2.102, 2.112, 2.114, 2.127, 2.134, 2.139]}, "ωB97M-V_chemical_potential_less_that_with_no_outer_waters_kJ_per_mol": -53.1}]}, {"species": "C₉H₇NO", "spin": "singlet", "the_ligands'_movable_protons_are_on": {"phenolic O": 1}, "most_positive_proton": {"on": "O", "ωB97M-V_charge_e": 0.407, "B3LYP-D4_bond_length_Å": 0.98}, "ωB97M-V_most_negative_donor's_charge_e": -0.56, "ωB97M-V_levels_eV": {"highest filled": -8.234, "lowest empty": 0.318}, "ωB97M-V_dipole_D": 4.21, "ωB97M-V_SMD_solvation_energy_kJ_per_mol": -22.0, "B3LYP-D4_zero_point_energy_kJ_per_mol": 367.7, "symmetry_number": 1, "searched": {"relaxations by the learned potential": 132, "constitutions ranked by DFT": 2, "forms that DFT began to relax": 4}, "its_clusters_with_outer_waters": [{"hydrogen_bonds_given_to_the_outer_waters": 1, "hydrogen_bonds_taken_from_them": 3, "ωB97M-V_charge_on_them_e": -0.1, "ωB97M-V_chemical_potential_less_that_with_no_outer_waters_kJ_per_mol": 27.9}, {"hydrogen_bonds_given_to_the_outer_waters": 1, "hydrogen_bonds_taken_from_them": 4, "ωB97M-V_charge_on_them_e": -0.1, "ωB97M-V_chemical_potential_less_that_with_no_outer_waters_kJ_per_mol": 25.1}, {"hydrogen_bonds_given_to_the_outer_waters": 1, "hydrogen_bonds_taken_from_them": 3, "ωB97M-V_charge_on_them_e": -0.1, "ωB97M-V_chemical_potential_less_that_with_no_outer_waters_kJ_per_mol": 20.0}]}, {"species": "[Hf(C₉H₆NO)(OH)₅]²⁻", "spin": "singlet", "coordination_number": 7, "shape": "pentagonal bipyramidal", "opposite_each_other": ["OH and OH"], "bonds_to_the_centre": [{"donor": "phenolic O of C₉H₆NO", "B3LYP-D4_lengths_Å": [2.248], "ωB97M-V_bond_orders": [0.41]}, {"donor": "ring N of C₉H₆NO", "B3LYP-D4_lengths_Å": [2.54], "ωB97M-V_bond_orders": [0.27]}, {"donor": "OH", "B3LYP-D4_lengths_Å": [2.115, 2.117, 2.133, 2.145, 2.148], "ωB97M-V_bond_orders": [0.63, 0.62, 0.61, 0.61, 0.6]}], "ωB97M-V_charges_e": {"Hf": 1.6, "C₉H₆NO": -0.55, "OH, on average": -0.61}, "most_positive_proton": {"on": "O", "ωB97M-V_charge_e": 0.372, "B3LYP-D4_bond_length_Å": 0.967}, "ωB97M-V_levels_eV": {"highest filled": -7.55, "lowest empty": 0.429}, "ωB97M-V_dipole_D": 17.69, "ωB97M-V_SMD_solvation_energy_kJ_per_mol": -861.6, "B3LYP-D4_zero_point_energy_kJ_per_mol": 504.0, "symmetry_number": 1, "searched": {"relaxations by the learned potential": 352, "constitutions ranked by DFT": 33, "forms that DFT began to relax": 18}, "other_forms": [{"form": "[Hf(C₉H₆NO)(OH)₅]²⁻", "spin": "singlet", "shape": "octahedral", "donors": {"phenolic O of C₉H₆NO": 1, "OH": 5}, "free_energy_above_it_with_no_outer_waters_kJ_per_mol": {"ωB97M-V": -1.1, "PBE0-D3(BJ)": -5.6, "r²SCAN-D4": -0.1, "LC-ωPBE-D3(BJ)": -4.7}}], "B3LYP-D4_harmonic_wavenumbers_cm⁻¹": "31 41 61 106 118 130 155 158 164 178 181 194 210 212 234 248 288 301 364 369 388 397 405 410 424 425 457 485 485 504 510 522 524 575 615 617 644 668 680 684 753 771 816 816 868 901 917 988 1006 1029 1053 1075 1119 1141 1181 1238 1243 1326 1358 1406 1429 1445 1496 1542 1618 1635 1656 3171 3186 3186 3195 3206 3215 3808 3817 3826 3828 3833", "B3LYP-D4_atoms_Å": "Hf 0.000 0.000 0.000; O -1.862 -1.140 -0.536; C -2.104 -1.676 -1.709; C -3.277 -2.367 -2.029; C -3.463 -2.927 -3.313; C -2.503 -2.817 -4.304; C -1.297 -2.121 -4.026; C -0.246 -1.948 -4.965; C 0.886 -1.253 -4.598; C 0.981 -0.722 -3.291; N 0.024 -0.865 -2.387; C -1.102 -1.552 -2.732; H -4.053 -2.471 -1.265; H -4.395 -3.461 -3.522; H -2.654 -3.253 -5.294; H -0.350 -2.368 -5.969; H 1.711 -1.101 -5.297; H 1.862 -0.161 -2.975; O -1.113 1.602 -0.822; O -1.148 -0.248 1.798; O 0.967 1.189 1.501; O 0.934 -1.862 0.365; O 1.788 0.728 -0.907; H 0.444 1.153 2.313; H -1.917 -0.796 1.587; H 1.627 -2.145 -0.247; H 2.272 1.230 -0.238; H -0.607 2.391 -1.060", "forms_compared_with_outer_waters": {"about": "Each is from its own search, and as DFT left it. Their free energies are by ωB97M-V and the learned potential's vibrations, and are unsure by about 10 kJ/mol. ", "forms": [{"form": "[Hf(C₉H₆NO)(OH)₅]²⁻", "spin": "singlet", "shape": "pentagonal bipyramidal", "donors": {"phenolic O of C₉H₆NO": 1, "ring N of C₉H₆NO": 1, "OH": 5}, "free_energy_kJ_per_mol": 0}, {"form": "[Hf(C₉H₆NO)(OH)₅]²⁻", "spin": "singlet", "shape": "octahedral", "donors": {"phenolic O of C₉H₆NO": 1, "OH": 5}, "free_energy_kJ_per_mol": 18}]}, "its_clusters_with_outer_waters": [{"hydrogen_bonds_given_to_the_outer_waters": 1, "hydrogen_bonds_taken_from_them": 11, "ωB97M-V_charge_on_them_e": -0.88, "B3LYP-D4_bonds_to_the_centre_Å": {"phenolic O of C₉H₆NO": [2.217], "ring N of C₉H₆NO": [2.49], "OH": [2.119, 2.129, 2.136, 2.16, 2.161]}, "ωB97M-V_chemical_potential_less_that_with_no_outer_waters_kJ_per_mol": -73.0}], "the_first_cluster's_B3LYP-D4_atoms_Å": "Hf 0.000 0.000 0.000; O -1.981 -0.791 -0.602; C -2.259 -1.284 -1.795; C -3.498 -1.812 -2.157; C -3.710 -2.323 -3.459; C -2.708 -2.327 -4.413; C -1.431 -1.803 -4.081; C -0.329 -1.769 -4.975; C 0.876 -1.251 -4.548; C 0.988 -0.749 -3.232; N -0.020 -0.753 -2.373; C -1.213 -1.281 -2.772; H -4.305 -1.829 -1.423; H -4.694 -2.728 -3.707; H -2.878 -2.727 -5.414; H -0.449 -2.159 -5.989; H 1.745 -1.216 -5.207; H 1.928 -0.327 -2.879; O -1.023 1.807 -0.426; O -1.007 -0.461 1.854; O 1.158 0.903 1.586; O 0.753 -1.986 0.146; O 1.745 0.795 -0.941; H 0.690 0.834 2.430; H -1.764 -1.038 1.686; H 1.262 -2.328 -0.602; H 2.190 1.397 -0.330; H -0.483 2.619 -0.404; O -1.635 2.129 -3.015; H -1.874 1.275 -3.404; H -1.489 1.939 -2.043; O 2.164 3.340 1.459; H 3.118 3.236 1.326; H 1.803 2.404 1.537; O -2.432 1.871 2.001; H -2.074 2.072 1.104; H -1.925 1.041 2.185; O 1.198 2.592 -2.891; H 0.253 2.433 -3.097; H 1.417 1.881 -2.227; O 0.063 -1.454 4.052; H -0.635 -1.962 4.490; H -0.372 -1.063 3.231; O 3.929 -0.858 -0.664; H 3.135 -0.320 -0.903; H 3.899 -0.826 0.317; O -3.707 -2.832 1.814; H -2.859 -3.066 1.375; H -3.896 -1.910 1.540; O -4.164 -0.156 0.847; H -3.394 -0.374 0.258; H -3.813 0.589 1.376; O 0.647 4.259 -0.669; H 0.927 3.778 -1.479; H 1.262 3.958 0.040; O 3.432 -0.525 2.116; H 3.023 -1.395 2.324; H 2.641 0.043 1.918; O -1.287 -3.704 0.628; H -0.542 -3.066 0.449; H -0.900 -4.378 1.206; O 1.876 -2.845 2.456; H 1.258 -2.458 3.118; H 1.470 -2.580 1.587"}], "notes_on_the_results": {"doubts": ["[Hf(OH)₆]²⁻: In a cluster with outer waters: It has an imaginary wavenumber of 114i cm⁻¹, which was counted as real, so it may not be a minimum."]}, "run_times": ["a search by a learned potential (OrbMol-v2, with a cheap continuum), with single points by B3LYP-D4 in C-PCM water in PySCF, 3 runs (3 to 18 atoms): 18 to 167 s each on 8 vCPUs (AMD EPYC).", "relaxation of the likeliest forms by B3LYP-D4 in C-PCM water, in PySCF, 4 runs (13 to 18 atoms): 138 to 175 s each on 8 vCPUs (AMD EPYC).", "a search by a learned potential (OrbMol-v2, with a cheap continuum), with single points and forces by B3LYP-D4 in C-PCM water in PySCF, 2 runs (19 to 34 atoms): 246 to 1,357 s each on 8 vCPUs (AMD EPYC, Intel Xeon).", "a search by a learned potential (OrbMol-v2, with a cheap continuum and a closed-shell stand-in for the centre), with single points by B3LYP-D4 in C-PCM water in PySCF (13 atoms): 66 s on 8 vCPUs (Intel Xeon).", "a search by a learned potential (OrbMol-v2, with a cheap continuum and a closed-shell stand-in for the centre), with single points and forces by B3LYP-D4 in C-PCM water in PySCF, 2 runs (19 to 34 atoms): 197 to 1,631 s each on 8 vCPUs (AMD EPYC, Intel Xeon).", "relaxation of the likeliest forms by B3LYP-D4 in C-PCM water, in PySCF (3 atoms): 17 s on 4 vCPUs (AMD EPYC).", "vibrations by B3LYP-D4 in C-PCM water, in PySCF (3 atoms): 5 s on 4 vCPUs (AMD EPYC).", "def2-TZVPD single points in PySCF, in four functionals in SMD water, and in ωB97M-V also in C-PCM and a vacuum, 6 runs (3 to 18 atoms): 11 to 536 s each on 4 vCPUs (AMD EPYC).", "vibrations by B3LYP-D4 in C-PCM water, in PySCF, 4 runs (13 to 28 atoms): 157 to 1,578 s each on 16 vCPUs (AMD EPYC, Intel Xeon).", "a search for forms with more bound waters by a learned potential (OrbMol-v2, with a cheap continuum), with single points by B3LYP-D4 in C-PCM water in PySCF, 2 runs (19 to 34 atoms): 61 to 294 s each on 8 vCPUs (AMD EPYC).", "a search of outer waters by a learned potential (OrbMol-v2, with a cheap continuum), 8 runs (49 to 64 atoms): 453 to 1,821 s each on 32 vCPUs (AMD EPYC, Intel Xeon).", "relaxation with outer waters by B3LYP-D4 in C-PCM water, in PySCF, 9 runs (49 to 54 atoms): 537 to 993 s each on 16 vCPUs (AMD EPYC).", "a search of outer waters by a learned potential (OrbMol-v2, with a cheap continuum), with a closed-shell stand-in for the centre, 5 runs (49 to 64 atoms): 694 to 2,364 s each on 32 vCPUs (AMD EPYC, Intel Xeon).", "vibrations with outer waters by B3LYP-D4 in C-PCM water, in PySCF, 16 runs (49 to 64 atoms): 1,106 to 5,380 s each on 32 vCPUs (AMD EPYC, Intel Xeon).", "def2-TZVPD single points in PySCF, in three functionals in SMD water, 3 runs (49 atoms): 899 to 951 s each on 16 vCPUs (AMD EPYC, Intel Xeon).", "def2-TZVPD single points in PySCF, in three functionals in SMD water, 5 runs (54 to 64 atoms): 693 to 3,338 s each on 32 vCPUs (AMD EPYC, Intel Xeon).", "relaxation of the likeliest forms by B3LYP-D4 in C-PCM water, in PySCF, 2 runs (31 atoms): 1,133 to 1,218 s each on 16 vCPUs (AMD EPYC).", "def2-TZVPD single points in PySCF, in four functionals in SMD water, and in ωB97M-V also in C-PCM and a vacuum, 5 runs (28 atoms): 1,085 to 1,184 s each on 8 vCPUs (AMD EPYC, Intel Xeon).", "relaxation with outer waters by B3LYP-D4 in C-PCM water, in PySCF, 4 runs (64 atoms): 921 to 1,997 s each on 32 vCPUs (AMD EPYC, Intel Xeon)."]}